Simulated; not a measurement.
{"formula": "LaCu7Zn5", "space_group": "Imm2", "property": "plasma frequency and Fermi velocity", "method": {"name": "r²SCAN", "program": "The DFT code and BoltzTraP2 26.3.1", "known_error": "In our tests on 28 metals, its plasma frequencies missed the measured ones by 13% in the median and were mostly too high, most of all in the magnets Fe and FeSn, at 1.7 and 2.6 times the measured."}, "notes": ["BoltzTraP2 interpolated the bands from 4508 irreducible k-points. The sums over the Fermi surface are at 300 K, without spin–orbit coupling. The plasma frequency is Drude's, unscreened. All electrons are taken to have one mean free path λ, which isn't calculated. Correlations that make electrons heavier are left out."], "values": {"plasma_frequency_eV": 4.85, "rms_fermi_velocity_1e5_m_per_s": 6.14, "resistivity_times_mean_free_path_1e-16_ohm_m2": 14.0, "lowest_plasma_frequency_eV": 4.52, "highest_plasma_frequency_eV": 5.06, "resistivity_times_mean_free_path_along_best_axis_1e-16_ohm_m2": 13.0, "resistivity_times_mean_free_path_along_worst_axis_1e-16_ohm_m2": 15.1}, "structure": {"cell": {"a": 4.833, "b": 8.809, "c": 8.752}, "sites": [["La", "2a", 0, 0, 0], ["Cu", "2a", 0, 0, 0.3561], ["Cu", "2a", 0, 0, 0.6375], ["Cu", "2b", 0, 0.5, 0.7314], ["Cu", "4d", 0, 0.2613, 0.4937], ["Cu", "4d", 0, 0.3587, 0.992], ["Zn", "2b", 0, 0.5, 0.2561], ["Zn", "8e", 0.2487, 0.2528, 0.744]], "relaxed_in": "r²SCAN", "starting_structure": "a calculated one from the Alexandria database"}, "ground_state": {"method": "r²SCAN", "program": "dft", "energy_above_hull_meV_per_atom": 69, "magnetic_order": "none"}, "notes_on_the_results": {"notes": ["The plasma frequency is 5.06 eV along b, 4.95 along c and 4.52 along a, with a root mean square of 4.85. On their own k-mesh, these sums have 0.34 states per eV and atom at the Fermi level.", "The resistivity times λ is 13.0 × 10⁻¹⁶ Ω m² along b, 14.0 along c and 15.1 along a, with a harmonic mean of 14.0."]}, "run_times": {"this_property": ["r²SCAN single point with band energies, 14 runs (13 atoms, 256 k-points): from 9 s (bands at 72 k-points) to 1.9 min (bands at 902 k-points) on 16 vCPUs, summing to 16 min.", "BoltzTraP2, band interpolation and Boltzmann transport, 4 runs (13 atoms, 8 bands): from 7 s (72 irreducible k-points) to 17 s (1,408 irreducible k-points) on 4 vCPUs (AMD EPYC), summing to 43 s.", "BoltzTraP2, band interpolation and Boltzmann transport (13 atoms, 8 bands, 4,508 irreducible k-points): 83 s on 32 vCPUs (AMD EPYC).", "Together these used 4.9 vCPU-hours."]}}